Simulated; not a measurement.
{"material": "amorphous Nb₂Zr₂O₉ on monolayer WSe₂", "family": "amorphous insulators on monolayer channels", "design": {"channel": "WSe2", "host": "Zr", "guest": "Nb", "share": 0.5, "nitrogen": 0}, "what": "one periodic stack of amorphous Nb₂Zr₂O₉ and monolayer WSe₂, with two interfaces", "formula": "Nb18W12Zr18H8O85Se24", "method": "A stack is periodic, with one perfect trigonal prismatic sheet of 12 formula units between the two faces of a film of the insulator. The film was melted and quenched alone by the learned potential PET-MAD, with every mass set to 25 u, and four hydrogens on each face, which extra anions balance (two H₂O in an oxide). Restraints kept it within 21 Å, the anions apart, and each hydrogen on an anion near its face. That potential, with D3's dispersion, laid the sheet on the film and set the stack's height. Then r²SCAN+rVV10 relaxed its atoms for up to about eight steps at Γ, and r²SCAN at one other k-point lined up the sheet and the film's middle by the potentials at their atoms. The insulator's edges are medians over 6 cells of the glass alone, which PET-MAD quenched and r²SCAN relaxed. They are from PBE0 with 1/ε∞ of exact exchange, in one snapshot of PET-MAD's zero-point and 300 K vibrations. The sheet is cut from the 2H crystal, as r²SCAN+rVV10 relaxes that. Its edges are the free sheet's in HSE06, each moved as spin–orbit coupling moves r²SCAN's. The code is our DFT code, but for the crystal, the spin–orbit shifts and the glass's ε∞, which are VASP's.", "check_against_measurements": {"summary": "This method failed its check, against 20 barriers for holes by photoemission on MoS₂ and WS₂ of one or more layers. A change of insulator was 1.31 eV off (root mean square), where 0.5 was allowed and predicting no change gives 1.28. The values were 1.0 eV off, and the worst, one each of TiO₂ and ZnO, 2.5 eV. Three changes of channel on silica were 0.95 eV off, against 0.57. Six conduction edges by internal photoemission were from 0.4 eV too low to 1.4 eV too high. These figures are from before hydrogen was tethered to the anions in the melt. The channel's gap, which the barrier for electrons subtracts, is unchecked, as are the density, the permittivity and the bonds.", "properties": {}}, "caveats": ["The barriers rest on the dipoles of the film's faces, which the potential and the assumed amount of hydrogen set, and the standard errors leave that out. The potential feels no long-range field, and nothing keeps a film unpolarised. So a stack's barriers are for the film's middle, between faces whose own can differ by 2 eV. An insulator that is grown on a sheet may meet it quite differently, and its screening of the sheet's gap isn't included.", "A stack has a gap if r²SCAN gives it over 0.3 eV at its one k-point. The others are averaged in, and the mean is unsound if they are the majority.", "By our own rule, a cell is partly crystallised if its cations' strongest Bragg peak is over half a perfect crystal's. Glassy ones have 0.15 to 0.4 of it, and some lie between.", "The hybrid's gaps of these glasses can miss those of real films by about 2 eV either way. Silica's is 9.9 eV against a measured 8.9 (Afanas'ev and Stesmans, 2000).", "The quick quench leaves defects in some films, such as molecules of water, or silicon with under four anions."], "this_stack": {"electron_barrier_ev": -0.358, "hole_barrier_ev": 3.938, "r2scan_gap_at_one_k_point_ev": 0.856}, "mean_of_all_stacks": {"electron_barrier_ev": 0.132, "hole_barrier_ev": 3.449, "percent_with_a_gap": 100.0}, "partly_crystallised": false, "strongest_bragg_peak_of_the_cations": 0.278, "closest_pair_across_without_hydrogen": {"atoms": "Se–O", "angstrom": 2.71}, "hydrogens_on_no_anion": 0, "oxygens_with_two_or_more_hydrogens": 0, "quench_ps": 13.8, "structure_from_learned_potential": {"lattice_angstrom": [[11.424, 0.0, 0.0], [-5.712, 9.894, 0.0], [0.0, 0.0, 26.703]], "sites_fractional": [["W", 0.1616, 0.6576, 0.0589], ["Se", 0.8306, 0.3261, 0.9952], ["Se", 0.8297, 0.3258, 0.1201], ["W", 0.3294, 0.9921, 0.0578], ["Se", 0.9974, 0.6594, 0.9956], ["Se", 0.9952, 0.6594, 0.1205], ["W", 0.1636, 0.1595, 0.0576], ["Se", 0.8305, 0.8267, 0.9957], ["Se", 0.8301, 0.8256, 0.12], ["W", 0.3303, 0.493, 0.0575], ["Se", 0.9966, 0.1593, 0.9957], ["Se", 0.9977, 0.1599, 0.1203], ["W", 0.4953, 0.8248, 0.058], ["Se", 0.1633, 0.4932, 0.9957], ["Se", 0.1638, 0.4915, 0.1206], ["W", 0.4974, 0.3267, 0.0576], ["Se", 0.1639, 0.9927, 0.9954], ["Se", 0.1632, 0.9931, 0.12], ["W", 0.6633, 0.6591, 0.0577], ["Se", 0.3306, 0.326, 0.9952], ["Se", 0.3307, 0.3263, 0.1191], ["W", 0.8316, 0.993, 0.0584], ["Se", 0.497, 0.6602, 0.9953], ["Se", 0.4969, 0.6594, 0.12], ["W", 0.6638, 0.1605, 0.0574], ["Se", 0.3272, 0.8232, 0.9969], ["Se", 0.3296, 0.8261, 0.1206], ["W", 0.8302, 0.4925, 0.0578], ["Se", 0.4963, 0.1589, 0.9956], ["Se", 0.4969, 0.1596, 0.1198], ["W", 0.9969, 0.826, 0.0577], ["Se", 0.6638, 0.4928, 0.9953], ["Se", 0.6636, 0.4929, 0.12], ["W", 0.997, 0.3265, 0.058], ["Se", 0.6644, 0.9918, 0.9966], ["Se", 0.663, 0.9936, 0.1193], ["O", 0.1813, 0.4929, 0.5123], ["Zr", 0.8954, 0.6245, 0.417], ["O", 0.8069, 0.9714, 0.7394], ["O", 0.5225, 0.7658, 0.4586], ["O", 0.0942, 0.13, 0.4053], ["Nb", 0.8157, 0.6416, 0.7667], ["Nb", 0.2862, 0.5723, 0.5974], ["Zr", 0.6608, 0.8519, 0.7847], ["O", 0.2073, 0.2013, 0.7293], ["Nb", 0.1434, 0.9719, 0.8193], ["O", 0.8462, 0.4229, 0.4298], ["O", 0.4006, 0.2483, 0.5064], ["Zr", 0.6996, 0.7327, 0.4558], ["O", 0.1738, 0.928, 0.4955], ["O", 0.8009, 0.7424, 0.6159], ["O", 0.5182, 0.5354, 0.4884], ["Zr", 0.6868, 0.2295, 0.4356], ["O", 0.5238, 0.1089, 0.6861], ["O", 0.9234, 0.1851, 0.5621], ["O", 0.5768, 0.1791, 0.5969], ["O", 0.5011, 0.8217, 0.7378], ["O", 0.0239, 0.3377, 0.4198], ["Zr", 0.0568, 0.9587, 0.3667], ["O", 0.405, 0.4662, 0.7193], ["O", 0.3873, 0.9281, 0.5723], ["O", 0.1799, 0.6545, 0.5832], ["O", 0.0097, 0.7813, 0.7844], ["O", 0.7309, 0.6191, 0.7059], ["Nb", 0.5542, 0.4334, 0.3717], ["O", 0.7643, 0.3176, 0.72], ["O", 0.2531, 0.3343, 0.4622], ["Zr", 0.9848, 0.4146, 0.7332], ["O", 0.0596, 0.6414, 0.4567], ["Zr", 0.6593, 0.2792, 0.7928], ["O", 0.7349, 0.4858, 0.8029], ["Zr", 0.3489, 0.6101, 0.7362], ["O", 0.4856, 0.9683, 0.9225], ["O", 0.8724, 0.8007, 0.4151], ["O", 0.7528, 0.5848, 0.4713], ["O", 0.7067, 0.6434, 0.2777], ["O", 0.037, 0.0366, 0.7976], ["O", 0.6318, 0.848, 0.3419], ["Nb", 0.3011, 0.2648, 0.304], ["O", 0.4831, 0.2662, 0.7622], ["O", 0.2456, 0.0267, 0.4127], ["O", 0.3589, 0.3288, 0.3771], ["Zr", 0.4223, 0.9468, 0.7454], ["O", 0.7732, 0.8502, 0.5211], ["O", 0.6657, 0.2918, 0.5121], ["Nb", 0.5373, 0.0089, 0.8598], ["O", 0.9815, 0.2403, 0.7002], ["O", 0.3811, 0.9072, 0.8225], ["O", 0.1933, 0.9614, 0.5942], ["O", 0.5065, 0.5752, 0.6256], ["O", 0.165, 0.476, 0.7593], ["Nb", 0.6676, 0.2818, 0.6605], ["O", 0.7194, 0.9036, 0.2274], ["O", 0.5772, 0.3347, 0.4249], ["O", 0.7986, 0.4772, 0.6306], ["O", 0.9201, 0.4278, 0.551], ["O", 0.2415, 0.7321, 0.7422], ["O", 0.0017, 0.078, 0.6376], ["O", 0.4816, 0.648, 0.7974], ["O", 0.5473, 0.024, 0.4644], ["Zr", 0.5726, 0.9257, 0.396], ["O", 0.6199, 0.4659, 0.5691], ["Zr", 0.2138, 0.1341, 0.468], ["O", 0.2829, 0.2868, 0.2343], ["O", 0.0309, 0.0704, 0.5028], ["O", 0.2156, 0.0847, 0.3146], ["O", 0.1794, 0.3746, 0.6083], ["Nb", 0.8522, 0.0317, 0.5033], ["Zr", 0.9962, 0.8701, 0.6245], ["O", 0.0675, 0.869, 0.8795], ["Nb", 0.5713, 0.4024, 0.5055], ["O", 0.2895, 0.1183, 0.8512], ["O", 0.6624, 0.1202, 0.3767], ["O", 0.7535, 0.7417, 0.8001], ["Zr", 0.4964, 0.881, 0.5166], ["O", 0.0398, 0.7229, 0.6548], ["O", 0.2851, 0.5303, 0.4054], ["Nb", 0.6546, 0.5682, 0.6334], ["O", 0.8761, 0.3338, 0.8011], ["Nb", 0.3853, 0.2961, 0.7127], ["O", 0.5038, 0.3723, 0.3033], ["Nb", 0.3826, 0.0466, 0.6292], ["Nb", 0.1751, 0.3392, 0.3964], ["Nb", 0.7506, 0.2172, 0.5554], ["O", 0.2382, 0.9587, 0.7602], ["Zr", 0.9988, 0.0672, 0.722], ["Nb", 0.9758, 0.5579, 0.6077], ["Nb", 0.1941, 0.8281, 0.5453], ["O", 0.2984, 0.9077, 0.676], ["O", 0.5971, 0.2023, 0.8606], ["O", 0.0236, 0.9064, 0.6975], ["O", 0.8287, 0.217, 0.4859], ["O", 0.6584, 0.9407, 0.8475], ["O", 0.2985, 0.7922, 0.4928], ["O", 0.0046, 0.721, 0.5644], ["O", 0.1744, 0.3193, 0.3235], ["O", 0.0682, 0.7824, 0.3771], ["O", 0.5703, 0.3767, 0.6682], ["O", 0.7647, 0.5262, 0.3542], ["O", 0.8091, 0.2417, 0.6267], ["O", 0.7686, 0.9706, 0.4414], ["O", 0.3282, 0.6358, 0.6606], ["O", 0.9285, 0.9274, 0.313], ["O", 0.6793, 0.0238, 0.5483], ["O", 0.5986, 0.0828, 0.7772], ["Nb", 0.0005, 0.2441, 0.6267], ["Zr", 0.7415, 0.8303, 0.2907], ["Zr", 0.3545, 0.5556, 0.4751], ["O", 0.4198, 0.6764, 0.5499], ["O", 0.3752, 0.8514, 0.3869], ["Nb", 0.1131, 0.7778, 0.7235], ["O", 0.0295, 0.4654, 0.653], ["O", 0.3412, 0.1762, 0.6501], ["O", 0.5853, 0.5975, 0.3917], ["O", 0.967, 0.5869, 0.7359], ["Zr", 0.2285, 0.8427, 0.4258], ["Zr", 0.0022, 0.4428, 0.4776], ["H", 0.2639, 0.3452, 0.2143], ["H", 0.6979, 0.9694, 0.2152], ["H", 0.7718, 0.5783, 0.3236], ["H", 0.6307, 0.5571, 0.2686], ["H", 0.3844, 0.1604, 0.8593], ["H", 0.9893, 0.7804, 0.877], ["H", 0.921, 0.3471, 0.8328], ["H", 0.4952, 0.5777, 0.8108]]}, "structure_after_r2scan": {"lattice_angstrom": [[11.424, 0.0, 0.0], [-5.712, 9.894, 0.0], [0.0, 0.0, 26.703]], "sites_fractional": [["W", 0.1577, 0.6538, 0.0607], ["Se", 0.8261, 0.3218, 0.997], ["Se", 0.8258, 0.3217, 0.1221], ["W", 0.326, 0.9882, 0.0598], ["Se", 0.9929, 0.6551, 0.9974], ["Se", 0.9913, 0.6547, 0.1228], ["W", 0.1587, 0.1545, 0.0594], ["Se", 0.8267, 0.8223, 0.9973], ["Se", 0.8262, 0.8208, 0.1225], ["W", 0.3263, 0.4897, 0.059], ["Se", 0.9921, 0.1543, 0.9971], ["Se", 0.9937, 0.1554, 0.1227], ["W", 0.4916, 0.821, 0.0597], ["Se", 0.1582, 0.4886, 0.9973], ["Se", 0.1594, 0.487, 0.1224], ["W", 0.4936, 0.3219, 0.0593], ["Se", 0.1598, 0.9883, 0.9971], ["Se", 0.1595, 0.9889, 0.1224], ["W", 0.6592, 0.6552, 0.0596], ["Se", 0.326, 0.3217, 0.9968], ["Se", 0.3267, 0.323, 0.1204], ["W", 0.8275, 0.9886, 0.0604], ["Se", 0.4932, 0.6564, 0.9967], ["Se", 0.4924, 0.6547, 0.1221], ["W", 0.6589, 0.1557, 0.0594], ["Se", 0.3224, 0.8185, 0.9982], ["Se", 0.3255, 0.8215, 0.1227], ["W", 0.8259, 0.4886, 0.0597], ["Se", 0.4921, 0.1548, 0.997], ["Se", 0.4927, 0.1554, 0.1222], ["W", 0.993, 0.8218, 0.0598], ["Se", 0.6598, 0.4888, 0.9969], ["Se", 0.6591, 0.4885, 0.1222], ["W", 0.9924, 0.3209, 0.0598], ["Se", 0.6611, 0.9881, 0.9981], ["Se", 0.6589, 0.9891, 0.1216], ["O", 0.184, 0.4931, 0.5136], ["Zr", 0.8974, 0.6257, 0.4178], ["O", 0.8072, 0.9725, 0.7371], ["O", 0.5235, 0.7685, 0.4577], ["O", 0.0977, 0.1327, 0.4047], ["Nb", 0.8174, 0.6457, 0.7669], ["Nb", 0.284, 0.5726, 0.5957], ["Zr", 0.6614, 0.8556, 0.7838], ["O", 0.2102, 0.2004, 0.7276], ["Nb", 0.1448, 0.9724, 0.8182], ["O", 0.8496, 0.4249, 0.4305], ["O", 0.405, 0.2535, 0.5048], ["Zr", 0.6997, 0.7343, 0.4554], ["O", 0.171, 0.9277, 0.4944], ["O", 0.8024, 0.7416, 0.6146], ["O", 0.5191, 0.5394, 0.4886], ["Zr", 0.6865, 0.2318, 0.4351], ["O", 0.524, 0.112, 0.6851], ["O", 0.9243, 0.1873, 0.5613], ["O", 0.5797, 0.181, 0.5962], ["O", 0.5017, 0.8245, 0.7355], ["O", 0.0233, 0.3342, 0.4206], ["Zr", 0.056, 0.9592, 0.3665], ["O", 0.4065, 0.467, 0.7195], ["O", 0.3878, 0.9303, 0.5704], ["O", 0.18, 0.6575, 0.5819], ["O", 0.0123, 0.7828, 0.7833], ["O", 0.7323, 0.6221, 0.7057], ["Nb", 0.5556, 0.4349, 0.3698], ["O", 0.7665, 0.3207, 0.7194], ["O", 0.2571, 0.3393, 0.4608], ["Zr", 0.9867, 0.4176, 0.7322], ["O", 0.0617, 0.6426, 0.458], ["Zr", 0.6626, 0.2813, 0.7938], ["O", 0.7378, 0.4889, 0.8022], ["Zr", 0.351, 0.6126, 0.7349], ["O", 0.4823, 0.9642, 0.9206], ["O", 0.8716, 0.8002, 0.4153], ["O", 0.7528, 0.5851, 0.4721], ["O", 0.6928, 0.6347, 0.2829], ["O", 0.0374, 0.0361, 0.796], ["O", 0.6342, 0.8439, 0.3458], ["Nb", 0.3005, 0.2611, 0.3036], ["O", 0.4856, 0.2671, 0.7621], ["O", 0.2508, 0.0304, 0.4129], ["O", 0.3598, 0.3331, 0.3761], ["Zr", 0.4247, 0.9509, 0.7454], ["O", 0.7725, 0.854, 0.5207], ["O", 0.6684, 0.2965, 0.512], ["Nb", 0.539, 0.0109, 0.8599], ["O", 0.9837, 0.2424, 0.6992], ["O", 0.3819, 0.9135, 0.8208], ["O", 0.1937, 0.9607, 0.5933], ["O", 0.5088, 0.5793, 0.6263], ["O", 0.1669, 0.4792, 0.7575], ["Nb", 0.6691, 0.2831, 0.6607], ["O", 0.7097, 0.9026, 0.2321], ["O", 0.5794, 0.3375, 0.4232], ["O", 0.7977, 0.4781, 0.6296], ["O", 0.9222, 0.4297, 0.5506], ["O", 0.2424, 0.7342, 0.7419], ["O", 0.0028, 0.0796, 0.6364], ["O", 0.4813, 0.6529, 0.7967], ["O", 0.5483, 0.0271, 0.4642], ["Zr", 0.5743, 0.9284, 0.3958], ["O", 0.6156, 0.4663, 0.5697], ["Zr", 0.2178, 0.1393, 0.4669], ["O", 0.2769, 0.2772, 0.2354], ["O", 0.0332, 0.0742, 0.5016], ["O", 0.2134, 0.0811, 0.3156], ["O", 0.1806, 0.3742, 0.6075], ["Nb", 0.8545, 0.0357, 0.5025], ["Zr", 0.9962, 0.8733, 0.6232], ["O", 0.0726, 0.8711, 0.8779], ["Nb", 0.5757, 0.4087, 0.5054], ["O", 0.2897, 0.1219, 0.8488], ["O", 0.6657, 0.1234, 0.3767], ["O", 0.7548, 0.7455, 0.7993], ["Zr", 0.4986, 0.8828, 0.5164], ["O", 0.0406, 0.725, 0.6536], ["O", 0.2811, 0.5337, 0.4049], ["Nb", 0.6559, 0.5707, 0.6344], ["O", 0.8804, 0.3361, 0.8004], ["Nb", 0.3889, 0.298, 0.7126], ["O", 0.501, 0.362, 0.3029], ["Nb", 0.3826, 0.0474, 0.628], ["Nb", 0.1758, 0.342, 0.3947], ["Nb", 0.7512, 0.2196, 0.5551], ["O", 0.2378, 0.9611, 0.7581], ["Zr", 1.0, 0.068, 0.7219], ["Nb", 0.9754, 0.5609, 0.6071], ["Nb", 0.1941, 0.8289, 0.5435], ["O", 0.3001, 0.9078, 0.6747], ["O", 0.6068, 0.2057, 0.8611], ["O", 0.0217, 0.9066, 0.6963], ["O", 0.8278, 0.2179, 0.4858], ["O", 0.6604, 0.9431, 0.8462], ["O", 0.3007, 0.7938, 0.4918], ["O", 0.0042, 0.7215, 0.5632], ["O", 0.1744, 0.319, 0.3233], ["O", 0.0692, 0.7833, 0.3781], ["O", 0.5712, 0.3779, 0.6681], ["O", 0.7687, 0.5267, 0.3552], ["O", 0.8117, 0.2455, 0.6265], ["O", 0.7711, 0.9759, 0.4407], ["O", 0.3266, 0.6351, 0.6589], ["O", 0.9265, 0.9229, 0.3136], ["O", 0.6791, 0.027, 0.5482], ["O", 0.6028, 0.0867, 0.7755], ["Nb", 0.0025, 0.2453, 0.6261], ["Zr", 0.7381, 0.8272, 0.2915], ["Zr", 0.3547, 0.5565, 0.4737], ["O", 0.4205, 0.6787, 0.5494], ["O", 0.3777, 0.8551, 0.3854], ["Nb", 0.1156, 0.7797, 0.7223], ["O", 0.0326, 0.4695, 0.6516], ["O", 0.3444, 0.1785, 0.6484], ["O", 0.5852, 0.5971, 0.3923], ["O", 0.9687, 0.5888, 0.7348], ["Zr", 0.2322, 0.846, 0.4249], ["Zr", 0.0046, 0.4429, 0.4775], ["H", 0.2776, 0.3327, 0.2081], ["H", 0.6934, 0.9513, 0.2063], ["H", 0.7745, 0.5786, 0.3248], ["H", 0.6428, 0.56, 0.2606], ["H", 0.3729, 0.1616, 0.8675], ["H", 0.0078, 0.7767, 0.8818], ["H", 0.9242, 0.341, 0.8317], ["H", 0.4929, 0.5841, 0.8129]]}, "definitions": "The barrier for holes is the channel's valence edge less the insulator's, and that for electrons is the insulator's conduction edge less the channel's. By our own rule, the glass's valence edge passes over one filled level for every 20 anions, which in oxides usually puts it 0.2 to 0.7 eV under the highest, and with nitrogen can put it further. Its conduction edge passes over up to as many empty levels that are spread over fewer than ten atoms.", "run_times": ["r²SCAN and HSE06 on the channel in our DFT code, 2 runs (3 to 12 atoms): 24 to 45 s each on 16 vCPUs (AMD EPYC, Intel Xeon).", "melt, quench and vibrations of the glass with PET-MAD, 6 runs (104 atoms): 1,375 to 3,407 s each on 4 vCPUs (AMD EPYC).", "r²SCAN relaxation of the glass in our DFT code, 6 runs (104 atoms): 131 to 710 s each on 16 vCPUs (AMD EPYC, Intel Xeon).", "levels of the glass in our DFT code, once with HSE06 and twice with dielectric-dependent PBE0, 6 runs (104 atoms): 234 to 483 s each on 16 vCPUs (AMD EPYC, Intel Xeon).", "melt and quench of the film with PET-MAD, 16 runs (129 atoms): 1,500 to 3,827 s each on 4 vCPUs (AMD EPYC, Intel Xeon).", "relaxation of the sheet on the film with PET-MAD and D3, 16 runs (165 atoms): 243 to 749 s each on 4 vCPUs (AMD EPYC, Intel Xeon).", "r²SCAN+rVV10 relaxation of the stack in our DFT code, 16 runs (165 atoms): 70 to 288 s each on 16 vCPUs (AMD EPYC, Intel Xeon)."]}